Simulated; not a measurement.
{"fragment": "CHOH", "formula": "CH2O", "covered_by": "PhEt*, 2 in the cell, or 1.3 a nm²", "abbreviations": {"PhEt": "ethylbenzene, C8H10"}, "face": "Ru(0001)", "about": "Part of a network of reactions for the thermal atomic layer deposition of Ru on itself. The slab was cut from the crystal at rev-vdW-DF2's lattice (a = 2.711, c = 4.276 Å), and is 6.4 Å thick, with its lowest 50% of atoms held. In rev-vdW-DF2's tests of this slab with Cl, CO and an adatom, a finer k-mesh than the energies' moved an energy of adsorption by up to 0.01 eV (0.5%), a wider cell (where the site was the same) by 0.01 eV (0.6%), and more held layers by 0.07 eV (3.3%), where the percentages are of those energies' mean size.", "method": "Plane-wave PAW DFT in our DFT code. rev-vdW-DF2 made the structures and vibrations, from starts that learned potentials proposed, and r²SCAN+rVV10, optB88-vdW and RPBE are single points on those structures. optB88-vdW is close kin to rev-vdW-DF2, so their agreement shows little. RPBE has no dispersion, so it binds large fragments too weakly, to the slab and to each other. A star marks what is adsorbed. Energies are electronic, with no zero-point energy unless they say so. PET-MAD ran with D3 dispersion. The slab is Ru100, with its lowest 50 atoms held, in a cell of 1.59 nm² by 25 Å, with a dipole correction. Its k-mesh is 2×2 shifted for structures and 3×3 shifted for energies, which are extrapolated from a Gaussian smearing of 0.2 eV. Each energy had a search for lower electronic states. rev-vdW-DF2's also tested for a magnet, and the other methods have spin only where it found one. In a bond or a structure the slab's atoms are marked (s) and the layer's (l), and z is from the slab's highest atom under the layer alone. Atoms count as bonded within 1.22 times the sum of their covalent radii plus 0.1 Å, and hollows of different stacking aren't told apart. Wavenumbers are with the slab held still, so by the reduced mass the stretch of a bond to one of its atoms is too low, by up to about half where that atom is much the lighter. The layer is held still too, so the stretch of a heavy atom's bond to one of its light atoms can be several times too low. The layer's copies are spectators, and whatever the equation names is added to them. Every structure has that same count, which stay whole on the slab but are arranged anew, and its energy is taken against the layer alone, as its own search arranged it, which needn't be the lowest way. What is added can squeeze the spectators into the rest of a small cell, which can cost more than on a wide face at this coverage. Only a metal atom that is added, bare or in a complex, may bond to spectators, and not if one of its ligands is their like. Any other bond to one counts as another species, and so as another step. Whether such a layer would form, or last at a process's temperature, isn't tested here.", "the_layer_alone_in_rev-vdW-DF2": {"copies_by_their_bonds": {"C to 1 Ru (×5)": 2}}, "known_errors": ["Against 9 binding energies of H, O and small molecules on Ru, Rh and Ir, derived from measurements, the mean absolute error was 0.33 eV (29% of the mean size) in rev-vdW-DF2, 0.49 (43%) in r²SCAN+rVV10, 0.33 (29%) in optB88-vdW and 0.29 (25%) in RPBE. In rev-vdW-DF2, all of them were too strong. RPBE's error is mostly that of NH₃ and two alkanes, which it binds too weakly or not at all. In rev-vdW-DF2, 7 differences between them of over 0.2 eV (0.61 on average) were 25% off, and 100% had the right sign. So rev-vdW-DF2 missed our pass mark (0.2 eV and 25%, with differences under 50% off and 85% right in sign). Trends between faces are barely tested. No measured case had a halogen, a precursor or a large ligand, or was on Mo or a compound.", "That check is of clean faces. Among spectators only two values were checked, water's binding among O on Ru and CO's barrier to burning among O on Rh (with 0.44 of a layer, against the measured 0.5), and the mean absolute error was 0.18 eV (20% of the mean size) in rev-vdW-DF2, 0.33 (37%) in r²SCAN+rVV10, 0.18 (21%) in optB88-vdW and 0.27 (30%) in RPBE. These are too few for a pass.", "A lower arrangement may exist. A fragment that is no step's reactant has seldom had such a start.", "Of 161 random states and tops on covered faces, a search twice as long from another seed found one lower by over 0.1 eV for 29 (18%), by 1.12 eV at most, and only a higher one for 25. It found one for 1 of the 2 that had none.", "In 14 random cases with no spin in the narrower cells, VASP's r²SCAN+rVV10 gave the saddles' heights over their two ends within 0.008 eV of this program's on average (1.0% of their mean size), and 0.04 eV at worst."], "search": "The learned potential PET-MAD relaxed 73 starts, and then 32 changes to the lowest. Some were set aside, as it broke up (5 starts). Another learned potential relaxed the lowest again. DFT relaxed 4 of the proposed structures.", "reaction": "CH4(g) + H2O(g) → CHOH* + 2 H2(g)", "its_energy_eV": {"covered": {"rev-vdW-DF2": 1.4, "r²SCAN+rVV10": 1.45, "optB88-vdW": 1.35, "RPBE": 2.35, "range": "1.00 eV, 61% of their mean size (0.10 eV without RPBE)", "signs": "agree"}, "clean": {"rev-vdW-DF2": 1.15, "r²SCAN+rVV10": 1.19, "optB88-vdW": 1.17, "RPBE": 1.98}}, "rise_from_the_clean_face_eV": {"rev-vdW-DF2": 0.25, "r²SCAN+rVV10": 0.26, "optB88-vdW": 0.18, "RPBE": 0.37, "range": "0.19 eV, 72% of their mean size (0.08 eV without RPBE)", "signs": "agree"}, "in_rev-vdW-DF2": {"bonded": "C to 2 Ru; O to 1 Ru", "bonded_on_the_clean_face": "C to 2 Ru; O to 1 Ru", "bonds_to_the_slab_Å": {"C1–Ru(s)": [2.05, 2.08], "O3–Ru(s)": [2.25]}, "own_bonds_Å": {"C1–H2": 1.1, "C1–O3": 1.5, "O3–H4": 0.98}, "bader_charge_e": -0.47, "bader_charges_e": {"C1": -0.03, "H2": 0.03, "O3": -1.01, "H4": 0.54}, "work_function_eV": {"the_layer_alone": 3.92, "with_it": 3.82}, "wavenumbers_cm-1": "172 185 307 384 514 550 625 721 1098 1194 2920 3484", "to_the_nearest_spectators_Å": ["O3–H(l) 2.53", "O3–H(l) 3.36"], "structure_Å": "C1 0.00 0.00 1.55; H2 0.02 -0.68 2.42; O3 0.02 1.40 2.06; H4 0.93 1.55 2.39; Ru(s) -1.32 -0.27 0.00; Ru(s) 1.38 -0.28 0.02; Ru(s) 0.00 2.10 -0.07; H(l) -0.05 3.91 2.43; H(l) -3.29 1.93 2.30"}, "notes": ["Some of the clean face's values are from a cell of another width."], "doubts": ["Some of these results are doubtful; see the notes after them."], "notes_on_the_results": {"doubts": ["In rev-vdW-DF2 3 of 4 starts of CHOH* didn't stay as they were. The lowest of those became COH* + H*, 1.14 eV below the given state, which may be short-lived.", "In rev-vdW-DF2 1 of 4 starts of CHOH* on the clean face didn't stay as they were. The lowest of those became COH* + H*, 0.90 eV below the given state, which may be short-lived."]}, "run_times": ["a search for a fragment's layers with the learned potential PET-MAD (208 atoms): 3,954 s on 16 vCPUs (AMD EPYC).", "anneals by molecular dynamics, and relaxations with a learned potential, and not DFT (136 atoms): 114 s on one shared H100.", "relaxations with a learned potential, and not DFT, 2 runs (136 to 140 atoms): 2 s each on one shared H100.", "rev-vdW-DF2 relaxation of a slab in our DFT code, 8 runs (136 to 140 atoms): 252 to 2,141 s each on 16 vCPUs (AMD EPYC, Intel Xeon).", "rev-vdW-DF2 single point on a slab in our DFT code, with a search for lower electronic states, 3 runs (136 to 140 atoms): 80 to 1,185 s each on 16 vCPUs (AMD EPYC, Intel Xeon).", "a search for a fragment's poses with the learned potential PET-MAD (104 atoms): 357 s on 16 vCPUs (Intel Xeon).", "a search for a fragment's poses among spectators with the learned potential PET-MAD (140 atoms): 813 s on 16 vCPUs (Intel Xeon).", "r²SCAN+rVV10 single point on a slab in our DFT code, with a search for lower electronic states, 2 runs (136 to 140 atoms): 437 to 504 s each on 16 vCPUs (AMD EPYC, Intel Xeon).", "optB88-vdW single point on a slab in our DFT code, with a search for lower electronic states, 2 runs (136 to 140 atoms): 120 to 395 s each on 16 vCPUs (AMD EPYC, Intel Xeon).", "RPBE single point on a slab in our DFT code, with a search for lower electronic states, 2 runs (136 to 140 atoms): 109 to 355 s each on 16 vCPUs (AMD EPYC, Intel Xeon).", "rev-vdW-DF2 force constants of an adsorbate by finite differences in our DFT code (140 atoms): 974 s on 16 vCPUs (Intel Xeon)."]}